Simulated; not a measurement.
{"formula": "PaPt5", "space_group": "F-43m", "property": "shifts of the vibrations at Γ with pressure", "method": {"name": "harmonic modes at Γ, from force constants by perturbation theory in r²SCAN, in cells with 2% less and more volume, with the shape and atoms relaxed", "program": "The DFT code, with our own scripts for the modes and their slopes", "known_error": "In our only test on a metal, Sb, the slope was nearly twice the measured one, while in 14 insulators without moments, half of 62 measured slopes, all under 10 cm⁻¹ per GPa, were met within 0.4."}, "notes": ["A Grüneisen parameter is −d ln ν/d ln V, and a slope is that times the frequency over the bulk modulus, both at zero pressure and 0 K.", "Under 50 cm⁻¹ neither a Grüneisen parameter nor a slope counts as a value, since a small error in the forces can change them much.", "In our tests, two codes' Grüneisen parameters differed by up to 0.15 for lines above 170 cm⁻¹, and mostly by up to 0.4 for those from 90 to 150, and none under 90 was compared. For a line near 90 cm⁻¹ that pressure softens fast, they were −5.9 and −4.4.", "In our tests on 20 non-magnetic metals in r²SCAN, 1.5 times the k-points along each axis changed the highest line's Grüneisen parameter by 3% or less in 18, and by 10 and 14% in the other two.", "The k-points can move a metal's low modes far: in our tests a denser mesh raised one by half in one metal, and made a large imaginary one real in another.", "The vibrations are calculated without spin–orbit coupling, which can shift them with such heavy atoms.", "The remaining notes are on the crystal's structure and ground state.", "Few compounds of Pa have been made, so a missing competing phase is likelier than usual.", "DFT can miss strong correlation in the 5f bands of protactinium, so the real states at the Fermi level may be quite different."], "caution": "Some of these results are doubtful; see the notes after them.", "values": {"highest_mode_slope_cm-1_per_GPa": 2.5, "highest_mode_gruneisen_parameter": 2.18, "least_gruneisen_parameter_of_modes_from_50_cm-1": 2.18, "modes": [{"frequency_cm-1": 38, "symmetry": "T1", "allowed_in": "neither Raman nor infrared", "gruneisen_parameter": null, "slope_cm-1_per_GPa": null, "kinetic_energy_and_motion": "Pt 100%"}, {"frequency_cm-1": 62, "symmetry": "T2", "allowed_in": "Raman and infrared", "gruneisen_parameter": 5.8, "slope_cm-1_per_GPa": 1.5, "kinetic_energy_and_motion": "Pt 90%"}, {"frequency_cm-1": 92, "symmetry": "T2", "allowed_in": "Raman and infrared", "gruneisen_parameter": 3.5, "slope_cm-1_per_GPa": 1.3, "kinetic_energy_and_motion": "Pa 71%, Pt 29%"}, {"frequency_cm-1": 146, "symmetry": "E", "allowed_in": "Raman", "gruneisen_parameter": 2.3, "slope_cm-1_per_GPa": 1.4, "kinetic_energy_and_motion": "Pt 100%"}, {"frequency_cm-1": 199, "symmetry": "T2", "allowed_in": "Raman and infrared", "gruneisen_parameter": 2.21, "slope_cm-1_per_GPa": 1.9, "kinetic_energy_and_motion": "Pt 100%"}, {"frequency_cm-1": 273, "symmetry": "A1", "allowed_in": "Raman", "gruneisen_parameter": 2.18, "slope_cm-1_per_GPa": 2.5, "kinetic_energy_and_motion": "Pt 100%"}], "bulk_modulus_GPa": 238}, "structure": {"cell": {"a": 7.469}, "sites": [["Pa", "4a", 0, 0, 0], ["Pt", "4c", 0.25, 0.25, 0.25], ["Pt", "16e", 0.6245, 0.6245, 0.6245]], "relaxed_in": "r²SCAN", "starting_structure": "a calculated one from the Materials Project"}, "ground_state": {"method": "r²SCAN", "program": "dft", "energy_above_hull_meV_per_atom": 0, "magnetic_order": "none"}, "notes_on_the_results": {"notes": ["If it's really a metal, free electrons largely hide the infrared lines.", "A separate calculation of its harmonic spectrum, by frozen waves, found no imaginary mode at its own wavevectors."]}, "run_times": {"this_property": ["r²SCAN relaxation in a fixed cell, 3 runs (6 atoms, 1,024 k-points, 2 steps): 21 to 23 s each on 4 vCPUs (Intel Xeon), summing to 66 s.", "r²SCAN DFPT Γ-point phonons with their ground state, 3 runs (6 atoms, 1,024 k-points): 3.4 to 6.7 min each on 16 vCPUs, summing to 14 min.", "Together these used 3.7 vCPU-hours."]}}